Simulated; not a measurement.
{"formula": "LiNiH3", "space_group": "Pm-3m", "property": "relaxed structure and formation energy", "method": {"name": "r²SCAN", "program": "dft", "known_error": "On compounds other than oxides and halides in our tests, it missed measured formation enthalpies by 0.06 eV per atom and volumes by 1.6% on average. Its competing phases and elements may have used any of our builds. Put on one zero, their energies agreed within 0.13 meV per atom in nine of ten, but about one magnetic run in fifty ended in another state."}, "notes": ["A learned potential took the relaxation's first steps, and DFT finished it. No distortion of lower symmetry was looked for, except any that an order of spins or orbitals brings, so the crystal may be unstable against one.", "The hull is built from a list of measured and predicted phases of these elements, in the same method. Most of those were relaxed by a learned potential and then loosely by DFT, which in a few left the potential's cell as it was.", "In our tests the cohesive energies of 22 transition metals missed by 0.4 eV per atom on average, and a compound carries its elements' errors in proportion.", "The states at the Fermi level are averaged over about 0.1 eV.", "The formation energy leaves out zero-point energy, which matters with so much hydrogen.", "The formation energy is relative to bcc Li, ferromagnetic fcc Ni and H₂ molecules.", "Our list of phases has no other structure of this formula, so none was compared."], "values": {"formation_energy_eV_per_atom": -0.287, "energy_above_hull_meV_per_atom": 0, "cohesive_energy_eV_per_atom": 2.93, "band_gap_eV": 0.0, "states_at_fermi_level_per_eV_per_atom": 0.14, "unenhanced_sommerfeld_coefficient_mJ_per_K2_per_mol_of_atoms": 0.33, "density_g_per_cm3": 3.43, "volume_Å3_per_atom": 6.66, "magnetic_order": "none", "dimensions_of_bonding": 3, "is_polar": false, "nearest_neighbours_Å": {"Ni–H": 1.61, "Li–H": 2.27}, "neighbours": {"Li": "12 H at 2.27 Å [LiH₁₂ cuboctahedron]", "Ni": "6 H at 1.61 Å [NiH₆ octahedron]", "H": "2 Ni at 1.61 Å (180° apart) and 4 Li at 2.27 Å"}, "shortest_distances_of_other_pairs_Å": {"Li–Ni": 2.79, "Li–Li": 3.22, "Ni–Ni": 3.22}, "lowest_mixture_of_other_formulas": [{"formula": "Li4Ni3H10", "space_group": "I4/mmm", "share_of_atoms": 0.68, "formation_energy_eV_per_atom": -0.312, "structure_is_from": "Alexandria"}, {"formula": "LiNi2H4", "space_group": "Fd-3m", "share_of_atoms": 0.28, "formation_energy_eV_per_atom": -0.2, "structure_is_from": "Alexandria"}, {"formula": "H2", "share_of_atoms": 0.04}], "energy_above_that_mixture_meV_per_atom": -19}, "structure": {"cell": {"a": 3.216}, "sites": [["Li", "1a", 0, 0, 0], ["Ni", "1b", 0.5, 0.5, 0.5], ["H", "3c", 0, 0.5, 0.5]], "relaxed_in": "r²SCAN", "before_relaxation": {"source": "a calculated one from the Materials Cloud three-dimensional crystals database, as copied in the data set Massive Atomic Diversity", "space_group": "Pm-3m", "cell": {"a": 3.211}, "sites": [["Li", "1a", 0, 0, 0], ["Ni", "1b", 0.5, 0.5, 0.5], ["H", "3c", 0, 0.5, 0.5]]}}, "notes_on_the_results": {"notes": ["Through its 12 H, Li shares faces with 6 Li and 8 Ni, and corners with 12 Li. Through its 6 H, Ni shares faces with 8 Li, and corners with 6 Ni (Ni–H–Ni 180°).", "The relaxed crystal is itself among the listed phases, one from OQMD.", "No lower state came from starting with parallel or opposed spins. The first, coarse run had moments, which died in the relaxation."]}, "run_times": {"relaxation_and_ground_state": ["r²SCAN single point, 9 runs: from 2 s (5 atoms, 11×11×11 k-mesh, spin-polarised, light settings) to 9 s (10 atoms, 8×8×8 k-mesh, spin-polarised, light settings) on 4 vCPUs (AMD EPYC), summing to 44 s.", "r²SCAN relaxation, 2 runs (5 atoms, 1,024 k-points, spin-polarised, 5 steps): 7 s each on 4 vCPUs (AMD EPYC).", "r²SCAN single point with band energies (5 atoms, 1,372 k-points, bands at 231 k-points): 3 s on 4 vCPUs (AMD EPYC).", "Together these used 4.1 vCPU-minutes."]}}